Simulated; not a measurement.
{"formula": "Rh6IrPt", "space_group": "P4/mmm", "property": "optical response and colour of a metal", "method": {"name": "r²SCAN", "program": "dft", "known_error": "In our tests on 21 metals, its reflectance near 633 nm missed the measured one by 4 percentage points in the median, but by 19 to 28 in copper, TiN and AuAl₂, and in an earlier test by 38 in VN."}, "notes": ["The spectrum is that of independent particles, without local fields or spin–orbit coupling. The free electrons' damping isn't calculated, but taken as 0.1 eV. The transitions between bands are smeared by 0.1 eV, and their lifetimes, which would smooth peaks and dips, are left out.", "A reflectance is a flat surface's at normal incidence, and the colour is that of its mirror reflection in daylight. They and ε are means over polarisations. The film is free-standing and has that mean ε, and the sunlight is AM1.5G. The sphere is far smaller than the wavelength, and a value for a range is a mean over photon energy.", "The lowest plasmon is taken as the first energy at which ε₁ rises through zero with an ε₂ under 2, or under 5 if that zero is sharp. The strongest peak of energy loss can lie far higher. Over 8 eV ε₁ often grazes zero, so the plasmon can be many eV wide, and another zero could have counted. Its energy hasn't been tested against measurement."], "values": {"unscreened_plasma_energy_of_free_electrons_eV": 7.88, "least_unscreened_plasma_energy_over_polarisations_eV": 7.19, "polarisation_of_plasmon_and_onset": "across c", "lowest_plasmon_eV": 8.96, "interband_onset_eV": null, "reflectance_percent": {"450 nm": 77, "550 nm": 81, "633 nm": 82, "650 nm": 82}, "permittivity_at_633_nm": {"ε1": -37, "ε2": 33}, "interband_ε2": {"0.5 eV": 186, "0.75 eV": 85, "1 eV": 61, "1.25 eV": 51, "1.5 eV": 45, "2 eV": 30, "3 eV": 16, "5 eV": 3.9}, "plasmonic_quality_−ε1/ε2_at_633_nm": 1.1, "colour_CIELAB": {"L*": 92, "a*": -1, "b*": 3, "C*": 3}, "sunlight_absorbed_by_an_opaque_piece_percent": 17, "daylight_through_a_10_nm_film_percent": 10, "width_of_hyperbolic_range_eV": 0.0, "absorption_of_a_small_sphere_in_water_um2_per_um3": {"400 to 700 nm": 6.6, "700 to 1350 nm": 1.5}, "mean_interband_ε2_from_800_to_2500_nm": 74}, "structure": {"cell": {"a": 3.82, "c": 7.653}, "sites": [["Rh", "1a", 0, 0, 0], ["Rh", "1b", 0, 0, 0.5], ["Rh", "4i", 0, 0.5, 0.2453], ["Ir", "1c", 0.5, 0.5, 0], ["Pt", "1d", 0.5, 0.5, 0.5]], "relaxed_in": "r²SCAN", "starting_structure": "a calculated one from the Open Quantum Materials Database"}, "ground_state": {"method": "r²SCAN", "program": "dft", "energy_above_hull_meV_per_atom": 0, "magnetic_order": "none"}, "notes_on_the_results": {"notes": ["The free electrons' plasma energy is 7.88 eV (8.2 across c and 7.2 along c). The plasmon is given for light polarised across c, where the crystal conducts best. With the transitions between bands, the lowest plasmon lies at 8.96 eV, where that polarisation's ε₁ rises through zero and ε₂, with the free electrons' part, is 1.7.", "For light polarised across c, the ε₂ of the transitions between bands is already over 1 at 0.3 eV, the lowest energy that is looked at, so no onset is given. A clear window, in which it stays under 1 just above the plasmon, is looked for only where the plasmon lies under 5 eV.", "The absorption of a small sphere of it in water has no strong, clear peak between 0.5 and 5 eV, but rises to 89 μm² per μm³ by 5 eV. The sphere's plasmon needs ε₁ near −3.5 and a small ε₂."]}, "run_times": {"this_property": ["r²SCAN single point with independent-particle optics (8 atoms, 512 k-points, 148 bands, k·p interpolation between the k-points): 2.3 min on 4 vCPUs (AMD EPYC)."]}}